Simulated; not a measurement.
{"formula": "MgSiO3", "space_group": "P2_1/c", "property": "point defect", "of": {"defect": "Cl on O's site", "site": ["O", "4e", 0.1344, 0.0176, 0.7447]}, "method": {"name": "HSE06 supercell at one k-point, with the atoms relaxed from where r²SCAN left them after a search in PBEsol, and corrected for its size, with r²SCAN's changes of energy in a larger supercell of 160 atoms", "program": "VASP 6.6.1, with our DFT code for the band gap and the permittivities, and pydefect 0.10.1 for the correction", "known_error": "Twenty donors' levels were 0.13 eV from measured ones on average, but the eight deeper than 0.1 eV were 0.3 off and the worst 1.2; those tests had no larger supercell and no relaxation in the hybrid."}, "notes": ["Only the nearest neighbours are listed, so longer bonds may be left out. An element's sites are numbered in the order in which the structure lists them.", "The remaining notes are on the crystal's structure and ground state.", "The gap in r²SCAN is typically 20 to 30% too narrow, by our tests."], "caution": "Some of these results are doubtful; see the notes after them.", "values": {"host_band_gap_eV": 6.73, "stable_charges": [1, -1], "further_charges_may_be_stable": true, "transition_levels": [{"charges": "+1/-1", "above_valence_band_eV": 5.38, "below_conduction_band_eV": 1.35}]}, "structure": {"cell": {"a": 9.375, "b": 8.81, "c": 5.166, "beta": 103.28}, "sites": [["Mg", "4e", 0.2441, 0.0127, 0.4573], ["Mg", "4e", 0.2489, 0.6536, 0.4652], ["Si", "4e", 0.0536, 0.1629, 0.825], ["Si", "4e", 0.4567, 0.159, 0.2527], ["O", "4e", 0.1057, 0.193, 0.1543], ["O", "4e", 0.1239, 0.6604, 0.7474], ["O", "4e", 0.1344, 0.0176, 0.7447], ["O", "4e", 0.3665, 0.6604, 0.1797], ["O", "4e", 0.3769, 0.5009, 0.6979], ["O", "4e", 0.3938, 0.2185, 0.5115]], "relaxed_in": "r²SCAN", "starting_structure": "a measured one from the Crystallography Open Database"}, "ground_state": {"method": "r²SCAN", "program": "our DFT code", "energy_above_hull_meV_per_atom": 0, "magnetic_order": "none"}, "notes_on_the_results": {"notes": ["Charges from +1 to −1 were calculated, in a supercell of 80 atoms whose images lie 9.6 Å apart. There, at one mean-value k-point, away from Γ, VASP relaxed 34 defect structures with PBEsol, and then, with r²SCAN, the best at each charge that the defect held. A relaxation stops, often at its first step in the second functional, once it is predicted to gain under 4 meV more in the first or 8 meV in the second, and that gain is counted. One that runs out of steps may have up to 50 meV left. The size correction (after Kumagai and Oba) uses a static permittivity of 6.0 to 7.5 by axis. Each of three sites of O had its own search through the charges. The numbers here are for the site O3, on which the defect costs least in r²SCAN, to within 0.05 eV, at a charge of −1. Of the six sites that O has, only three were calculated.", "VASP then relaxed the perfect cell and three of the defect's structures in HSE06, on the same lattice. The perfect cell's atoms moved by up to 0.01 Å, which gained 0.02 eV, and the defect's structures were given the same moves beforehand. The valence-band top is the perfect cell's highest level, moved by r²SCAN's step from its k-point to the true top. The gap of 6.73 eV is HSE06's by our DFT code on r²SCAN's structure, plus the 0.01 eV by which relaxing widened it at the cell's k-point.", "With r²SCAN, VASP also relaxed the states that are stable or nearly so in a larger supercell, of 160 atoms whose images lie 12.3 Å apart, and corrected them likewise. That changed their energies by −0.02 eV at +1, −0.02 eV at 0 and +0.06 eV at −1. HSE06 wasn't run in that cell, and its energies at those charges are given the same changes.", "As the Fermi level rises through the gap, the defect's charge goes from +1 to −1. (+1/−1) lies 5.38 eV above the valence-band top and 1.35 eV below the conduction-band bottom. It takes more than one electron at once, but there the charge 0 lies 0.05 eV higher, so near that a negative U isn't shown.", "Counting from the valence-band top, the study from r²SCAN's energies, in HSE06's gap of 6.72 eV on r²SCAN's structure, has (+1/0) at 5.35 eV; (0/−1) at 5.43 eV.", "At a charge of +1, it has 1 Si at 2.04 Å and 2 Mg at 2.33 to 2.39 Å, where O had 1 Si at 1.59 Å and 2 Mg at 1.99 to 2.04 Å, and lies 0.3 Å off the site. At a charge of −1, it has 1 Si at 2.29 Å, 2 Mg at 2.31 to 2.36 Å and 2 O at 2.67 to 2.72 Å, where O had 1 Si at 1.59 Å, 2 Mg at 1.99 to 2.04 Å and 2 O at 2.59 to 2.73 Å, and one Si atom has moved 0.8 Å away from the defect's site.", "The defect's own relaxation in HSE06 gained 0.01 eV at +1, 0.01 eV at 0 and 0.02 eV at −1.", "The following capture's numbers are only for information, and aren't settled, since one of its two states isn't counted as stable. At a charge of −1 the defect can capture a hole from the valence-band top, which frees 5.33 eV. The atoms then move, by 2.2 amu^½ Å in mass-weighted distance, and give 1.99 eV to phonons, so the emission peaks at 3.33 eV. Of that relaxation, 0.37 eV is the correction for the cell's size, mostly for the ions' polarisation beyond it. The motion and its forces are only those within the cell. By the forces that set off that motion, the phonons' mean energy is 81 meV, and so the Huang–Rhys factor is 25. That makes the band 0.95 eV wide at half its height in the cold, and 0.99 eV at 300 K. The two states' parabolas cross 1.4 eV up, which is the classical barrier to capture without light. Any error in HSE06's gap passes into these energies. This capture is at the level (0/−1), 5.33 eV above the valence-band top and 1.41 eV below the conduction-band bottom. That isn't among the levels above, since the state at a charge of 0 misses being stable by 0.05 eV where it comes nearest. In that state, with one unpaired electron and 59% of the atoms' spin on one Si and one O, it has 1 Si at 2.20 Å and 2 Mg at 2.33 to 2.38 Å, where O had 1 Si at 1.59 Å and 2 Mg at 1.99 to 2.04 Å.", "The levels on the other sites are only for information, and are from r²SCAN's energies in the first supercell, counted from HSE06's valence-band top. On O6 it costs 0.08 eV more in mid-gap, and has (+1/−1) at 5.61 eV. On O4 it costs 0.37 eV more in mid-gap, and has (+1/−1) at 5.55 eV.", "HSE06 often makes so wide a gap too narrow, by a few tenths of an eV or, in the widest, by over 2 eV, so levels may lie further from one edge or both than is given, and one just inside the true gap may be missed."]}, "run_times": {"this_property": ["Our DFT code, r²SCAN single point (40 atoms, 24 k-points): 24 s on 4 vCPUs (Intel Xeon 6975P-C).", "Our DFT code, HSE06 single point with band energies (40 atoms, 16 k-points, bands at 4 k-points): 3.5 min on 16 vCPUs (AMD EPYC).", "Our DFT code, r²SCAN single point with band energies (40 atoms, 54 k-points, bands at 4 k-points): 43 s on 4 vCPUs (AMD EPYC 7R13).", "Our DFT code, r²SCAN DFPT Γ-point phonons, permittivity and Born charges with their ground state (40 atoms, 24 k-points, further k-points of its own for the field's response): 2.1 min on 16 vCPUs (AMD EPYC).", "pydefect, finite-size charge corrections, 42 runs: 2 to 3 s each on 4 vCPUs (AMD EPYC), summing to 1.8 min.", "Its runs, timed or not, include those on the perfect crystal, and the semilocal search for the defect's structures."]}}